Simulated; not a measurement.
{"formula": "CuMnO2", "space_group": "C2/m", "property": "the elastic constants, and the bulk, shear and Young's moduli", "method": {"name": "small strains, starting from the crystal as relaxed in r²SCAN", "program": "VASP 6.6.1", "run_in": "r²SCAN", "as_run": ["VASP strained the relaxed crystal, in r²SCAN."], "by_quantity": ["bulk modulus: r²SCAN, Hill's mean"], "in_general": "The cell is strained slightly along each independent direction, its atoms are relaxed, and the elastic constants are read from the stresses, in the ground state's own method and magnetic order. The moduli are Hill's means for a dense polycrystal at 0 K. They say how a perfect crystal gives at first, and nothing of when it yields or breaks. Our DFT code, VASP or ABINIT gives the forces and stresses, and our own scripts fit the constants to them. Outside our DFT code they also relax the atoms, and they correct VASP's stress for its cutoff."}, "notes": ["VASP strained the relaxed crystal, in r²SCAN."], "caution": "Some of these results are doubtful; see the notes after them.", "structure": {"cell": {"a": 5.592, "b": 2.874, "c": 5.88, "beta": 104.1}, "sites": [["Cu", "2a", 0, 0, 0], ["Mn", "2d", 0, 0.5, 0.5], ["O", "4i", 0.092, 0, 0.3201]], "relaxed_in": "r²SCAN", "starting_structure": "a calculated one from the Materials Project"}, "values": {"bulk_modulus_in_GPa": 129, "shear_modulus_in_GPa": 45, "Young's_modulus_in_GPa": 121}, "notes_on_the_results": {"notes": ["Elastic constants in GPa (atoms relaxed under strains of about 1%, x along a and y in the plane of a and b, averaged over magnetic domains): C₁₁ = 129, C₁₂ = 60.2, C₁₃ = 91.0, C₂₂ = 267, C₂₃ = 115, C₃₃ = 400, C₄₄ = 29.3, C₅₅ = 19.0, C₆₆ = 44.5, C₁₅ = 0.4, C₂₅ = −0.3, C₃₅ = −0.2, C₄₆ = −2.7.", "A polycrystal, by Hill's mean: bulk modulus 129 GPa, shear modulus 45.0 GPa, Young's modulus 121 GPa, Poisson's ratio 0.34. The crystal is so anisotropic that the mean is only a rough guide, since Reuss's and Voigt's bounds put the shear modulus between 36.1 and 53.9 GPa."]}, "run_times": {"this_calculation": ["The learned potential PET-OMat, finite-difference Hessian to precondition DFT's relaxation, 13 runs (8 atoms): 9 to 10 s each on 4 vCPUs (AMD EPYC), summing to 2.1 min.", "VASP, r²SCAN relaxation in a fixed cell for the elastic constants, 13 runs (8 atoms, 637 k-points, spin-polarised): from 12 min to 20 min (both of those: 3 steps) on 32 vCPUs, summing to 3.6 h.", "Together these used 116 vCPU-hours."]}}